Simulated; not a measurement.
{"formula": "Sr2SnS4", "space_group": "P2_1/m", "property": "band gap", "method": {"name": "HSE06, without phonons or spin–orbit coupling, but for the values that name the coupling", "program": "dft", "known_error": "In our tests on 150 semiconductors to which it gave 1 to 4 eV, HSE06 missed the measured gap by 0.3 eV on average, and was up to about 1 eV too narrow in ionic ones."}, "notes": ["The change that spin–orbit coupling makes to the gap is from HSE06 made self-consistent with it."], "caution": "The crystal's structure or ground state is in some doubt; see the notes after the results.", "values": {"band_gap_eV": 3.14, "gap_type": "direct", "valence_top_at": "Γ", "conduction_bottom_at": "Γ", "least_direct_gap_eV": 3.14, "band_gap_with_spin_orbit_eV": 3.14, "least_direct_gap_with_spin_orbit_eV": 3.14}, "structure": {"cell": {"a": 6.954, "b": 6.863, "c": 8.199, "beta": 107.72}, "sites": [["Sr", "2e", 0.2196, 0.25, 0.057], ["Sr", "2e", 0.2487, 0.25, 0.56], ["Sn", "2e", 0.7584, 0.25, 0.1932], ["S", "2e", 0.5654, 0.25, 0.3858], ["S", "2e", 0.5648, 0.25, 0.9003], ["S", "4f", 0.0013, 0.0097, 0.7444]], "relaxed_in": "r²SCAN+rVV10", "starting_structure": "a calculated one from the Alexandria database"}, "ground_state": {"method": "r²SCAN+rVV10", "program": "dft", "energy_above_hull_meV_per_atom": 54, "band_gap_eV": 2.56, "band_gap_with_spin_orbit_eV": 2.55, "magnetic_order": "none"}, "notes_on_the_results": {"notes": ["The remaining notes are on the crystal's structure and ground state.", "Another structure of this formula, a measured one (COD 1536641) in space group Ama2, lies 34 meV per atom below the crystal."]}, "run_times": {"this_property": ["HSE06 single point with band energies (14 atoms, 24 k-points, bands at 4 k-points): 32 s on 16 vCPUs (Intel Xeon).", "HSE06 single point (14 atoms, 12 k-points): 18 s on 16 vCPUs (Intel Xeon).", "HSE06+SOC single point (14 atoms, 12 k-points): 68 s on 16 vCPUs (Intel Xeon).", "Together these used 31 vCPU-minutes."]}}